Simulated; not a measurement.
{"formula": "Ba3In2As4", "space_group": "C2/c", "property": "refractive index and optical absorption", "method": {"name": "r²SCAN+rVV10 by independent particles, moved to HSE06's gap, without excitons, local fields, phonons or spin–orbit coupling", "program": "dft", "known_error": "In our tests on 54 crystals with direct gaps over 1.2 eV, it missed the refractive index measured below the gap by 3% on average, while Abbe numbers were about a quarter too high, and absorption near the edge was often only half the measured."}, "notes": ["The onsets share the error of HSE06's gap. In our tests on 150 semiconductors to which it gave 1 to 4 eV, HSE06 missed the measured gap by 0.3 eV on average, and was up to about 1 eV too narrow in ionic ones.", "The remaining notes are on the crystal's structure and ground state.", "The gap in r²SCAN+rVV10 is typically 20 to 30% too narrow, by our tests."], "caution": "Some of these results are doubtful; see the notes after them.", "structure": {"cell": {"a": 14.335, "b": 11.154, "c": 7.217, "beta": 90.31}, "sites": [["Ba", "4e", 0, 0.0982, 0.25], ["Ba", "8f", 0.1232, 0.3716, 0.9581], ["In", "8f", 0.204, 0.1231, 0.5835], ["As", "8f", 0.114, 0.3266, 0.472], ["As", "8f", 0.1568, 0.0874, 0.9343]], "relaxed_in": "r²SCAN+rVV10", "starting_structure": "a calculated one from the Open Quantum Materials Database"}, "values": {"refractive_index_at_long_wavelengths": 3.09, "electronic_permittivity": 9.55, "refractive_index_at_589_nm": 4.11, "refractive_index_at_589_nm_by_polarisation": {"at 24° from c": 3.79, "along b": 4.28, "at 24° from a": 4.26}, "birefringence_at_long_wavelengths": 0.213, "birefringence_at_589_nm": 0.484, "abbe_number": null, "onset_of_direct_absorption_at_1_per_μm_eV": 1.57, "onset_above_band_gap_eV": 0.18, "onset_of_direct_absorption_at_10_per_μm_eV": 2.13, "direct_absorption_at_589_nm_per_μm": 7.9, "efficiency_of_an_ideal_solar_cell_0.5_μm_thick_by_direct_absorption_percent": 27.7}, "ground_state": {"method": "r²SCAN+rVV10", "program": "dft", "energy_above_hull_meV_per_atom": 0, "magnetic_order": "none"}, "notes_on_the_results": {"notes": ["Every transition is moved up by 0.23 eV, which makes the least direct gap 1.39 eV, as in HSE06. That is also its band gap.", "The transition across r²SCAN+rVV10's least direct gap, at Γ, is allowed: its Kane energy 2|p|²/m is 1.94 eV, as a mean over polarisations.", "Some polarisation reaches 1 per μm at 1.41 eV, and at 1.79 eV all of them do, a spread of 0.38 eV. The first polarisation lies at 23° from c and the last at 16° from a, 83° apart.", "Up to 8 eV, the mean ε₂, smoothed, has a peak of 13 at 3.4 eV.", "Light of 589 nm lies above the direct gap, so the index there is the real part of a complex one, which we haven't tested and which can change fast with the wavelength. The mean index rises by 0.2008 from 656 to 486 nm, for an Abbe number of 15.6, which doesn't count, since the crystal absorbs at or near those wavelengths.", "Sunlight (AM1.5G) offers 33.4 mA/cm² above the band gap of 1.39 eV, of which a film 500 nm thick on a mirror, with no reflection at its front, absorbs 27.7. With only the radiative loss of a perfect absorber with that gap, a film's efficiency would be 27.7%."]}, "run_times": {"this_property": ["HSE06 single point with band energies (18 atoms, 36 k-points, bands at 5 k-points): 59 s on 32 vCPUs (AMD EPYC).", "r²SCAN+rVV10 single point with independent-particle optics (18 atoms, 30 k-points, 130 empty bands): 23 min on 4 vCPUs (AMD EPYC).", "r²SCAN+rVV10 single point with independent-particle optics (18 atoms, 30 k-points, 1 k-point for the optics, 60 empty bands): 26 s on 16 vCPUs (AMD EPYC).", "Together these used 2.1 vCPU-hours."]}}